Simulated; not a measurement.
{"formula": "Rb3Ag3P2", "space_group": "R-3m", "property": "refractive index and optical absorption", "method": {"name": "r²SCAN+rVV10 by independent particles, moved to HSE06's gap, without excitons, local fields, phonons or spin–orbit coupling", "program": "dft", "known_error": "In our tests on 54 crystals with direct gaps over 1.2 eV, it missed the refractive index measured below the gap by 3% on average, while Abbe numbers were about a quarter too high, and absorption near the edge was often only half the measured."}, "notes": ["The onsets share the error of HSE06's gap. In our tests on 80 compounds of Cu or Ag, HSE06 missed the measured gap by 0.35 eV on average, and was usually too narrow.", "Coordinates of k are in the reciprocal axes of the conventional cell.", "The remaining notes are on the crystal's structure and ground state.", "The gap in r²SCAN+rVV10 is typically 20 to 30% too narrow, by our tests."], "caution": "Some of these results are doubtful; see the notes after them.", "values": {"refractive_index_at_long_wavelengths": 2.61, "electronic_permittivity": 6.83, "refractive_index_at_589_nm": 3.22, "refractive_index_at_589_nm_by_polarisation": {"across c": 3.39, "along c": 2.87}, "birefringence_at_long_wavelengths": 0.12, "birefringence_at_589_nm": 0.516, "abbe_number": null, "onset_of_direct_absorption_at_1_per_μm_eV": 2.01, "onset_above_band_gap_eV": 0.02, "onset_of_direct_absorption_at_10_per_μm_eV": 2.48, "direct_absorption_at_589_nm_per_μm": 2.9, "efficiency_of_an_ideal_solar_cell_0.5_μm_thick_by_direct_absorption_percent": 22.0}, "structure": {"cell": {"a": 6.054, "c": 21.081}, "sites": [["Rb", "3a", 0, 0, 0], ["Rb", "6c", 0, 0, 0.4072], ["Ag", "9d", 0.5, 0, 0.5], ["P", "6c", 0, 0, 0.2481]], "relaxed_in": "r²SCAN+rVV10", "starting_structure": "a calculated one, made by putting other elements into a structure from the Materials Project or the Crystallography Open Database and relaxing it with the learned potential PET-OMat"}, "ground_state": {"method": "r²SCAN+rVV10", "program": "dft", "energy_above_hull_meV_per_atom": 0, "magnetic_order": "none"}, "notes_on_the_results": {"notes": ["Every transition is moved up by 0.41 eV, which makes the least direct gap 2.00 eV, as in HSE06. That is also its band gap.", "The transition across r²SCAN+rVV10's least direct gap, at the zone-boundary point k = (0, 0, 1.5), is allowed: its Kane energy 2|p|²/m is 3.19 eV, as a mean over polarisations (4.8 across c and 0.00 along c). That is summed over the 2 transitions within about 0.03 eV of the lowest.", "Some polarisation reaches 1 per μm at 2.00 eV, and at 2.67 eV all of them do, a spread of 0.66 eV. By axis, it is first reached at 2.00 eV across c and 2.67 eV along c.", "Up to 9 eV, the mean ε₂, smoothed by 0.1 eV, has peaks of 10 at 3.3 eV and 11 at 4.3 eV.", "Light of 589 nm lies above the direct gap, so the index there is the real part of a complex one, which we haven't tested and which can change fast with the wavelength. The mean index rises by 0.7103 from 656 to 486 nm, for an Abbe number of 3.1, which doesn't count, since the crystal absorbs at or near those wavelengths.", "Sunlight (AM1.5G) offers 14.6 mA/cm² above the band gap of 2.00 eV, of which a film 500 nm thick on a mirror, with no reflection at its front, absorbs 14.1. With only the radiative loss of a perfect absorber with that gap, a film's efficiency would be 22.0%."]}, "run_times": {"this_property": ["HSE06 single point with band energies (8 atoms, 50 k-points, bands at 4 k-points): 12 s on 16 vCPUs (AMD EPYC).", "r²SCAN+rVV10 single point with independent-particle optics (8 atoms, 108 k-points, 88 bands, k·p interpolation between the k-points): 30 s on 4 vCPUs (Intel Xeon).", "r²SCAN+rVV10 single point with independent-particle optics (8 atoms, 108 k-points, 1 k-point for the optics, 16 empty bands): 18 s on 4 vCPUs (Intel Xeon).", "Together these used 6.4 vCPU-minutes."]}}